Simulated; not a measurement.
{"formula": "Al2AsP", "space_group": "P-4m2", "property": "orbital make-up of the electronic states", "method": {"name": "r²SCAN, with Löwdin's projections of the states", "program": "our DFT code", "known_error": "In our tests on 61 crystals, our DFT code and VASP agreed within 0.05 eV on a centre and 1 point on a share nine times in ten, but another choice of orbitals often changes a share by 10 to 60% of itself, and typically moves a centre by 0.1 eV, or by 0.3 for an early metal's d and 0.7 for a metal's p."}, "notes": ["Our DFT code projects the states on free atoms' orbitals, made orthogonal by Löwdin's method, and our own script averages over energy, so counts and shares are approximate.", "A shell's centre is the mean energy of the middle 80% of its filled states, over all its element's atoms, and its marks are the means around their 10% and 90% points. Its count includes its share of the bonds, so a formally empty shell has one too.", "Energies are from the valence-band top, and states are counted down to −17 eV. A shell may have gaps between its marks, so its centre is a mean and needn't be a level. Weight in a distant band can pull a mark far out, and the centre too.", "The shares of the highest filled and the lowest empty state are means over any states that are degenerate with them. Those within 0.3 eV can differ, since a flatter band nearby can outweigh that state.", "The rest of the states lies in shells that aren't named, such as most elements' outer s, or in no orbital, as between the atoms.", "The remaining notes are on the crystal's structure and ground state.", "The gap in r²SCAN is typically 20 to 30% too narrow, by our tests."], "values": {"filled_shells": {"Al 3p": {"electrons_per_atom": 1.7, "centre_eV": null, "lower_mark_eV": null, "upper_mark_eV": -1.1}, "As 4s": {"electrons_per_atom": 1.4, "centre_eV": -10.59, "lower_mark_eV": -11.5, "upper_mark_eV": -7.3}, "As 4p": {"electrons_per_atom": 3.9, "centre_eV": -2.35, "lower_mark_eV": -5.1, "upper_mark_eV": -0.7}, "P 3p": {"electrons_per_atom": 4.0, "centre_eV": -2.67, "lower_mark_eV": -5.1, "upper_mark_eV": -0.9}}, "shares_within_0.3_eV_of_the_valence_band_top_percent": {"As 4p": 50, "P 3p": 37, "Al 3p": 11, "the rest": 2}, "shares_within_0.3_eV_of_the_conduction_band_bottom_percent": {"Al 3p": 63, "As 4s": 20, "As 4p": 2, "P 3p": 1, "the rest": 15}, "shares_of_the_highest_filled_state_percent": {"As 4p": 55, "P 3p": 35, "Al 3p": 8, "the rest": 2}, "shares_of_the_lowest_empty_state_percent": {"Al 3p": 66, "As 4s": 22, "the rest": 12}}, "structure": {"cell": {"a": 3.943, "c": 5.578}, "sites": [["Al", "2g", 0, 0.5, 0.2581], ["As", "1a", 0, 0, 0], ["P", "1c", 0.5, 0.5, 0.5]], "relaxed_in": "r²SCAN", "starting_structure": "a calculated one, made by putting other elements into a structure from the Materials Project or the Crystallography Open Database and relaxing it with the learned potential PET-OMat"}, "ground_state": {"method": "r²SCAN", "program": "our DFT code", "energy_above_hull_meV_per_atom": 7, "magnetic_order": "none"}, "notes_on_the_results": {"notes": ["Part of Al 3p lies far down, among the s bands, which pull its lower mark down to −10.7 eV, and can pull its centre too, which comes out at −4.37 eV, so neither is given as a value."]}, "run_times": {"this_property": ["Our DFT code, r²SCAN single point with density of states (4 atoms, 245 k-points, 1,960-point k-mesh for the density of states): 11 s on 4 vCPUs (Intel Xeon)."]}}